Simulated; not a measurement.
{"formula": "C10H8Hg2N6S4", "space_group": "C2/c", "property": "one free layer's structure and bands, and the energy to peel it off the crystal", "method": {"name": "r²SCAN+rVV10, with HSE06 for the gap that is marked so", "program": "dft", "known_error": "In our tests its exfoliation energies lay within the wide scatter of measurements for three crystals and 35% under the one measurement for a fourth, the gaps of 11 monolayers were on average a fifth narrower than tunnelling spectra give on a substrate (which itself narrows them), and the ionisation energies of three dichalcogenides were within 0.15 eV of the usual values on a substrate, so that with the narrow gaps their affinities came out 0.4 to 0.6 eV too large, while wide-gap BN's ionisation energy was 1.5 eV too small. Those tests were all without HSE06."}, "notes": ["Energies are for each Å² that the layer has in the crystal.", "X lies along the layer's a, and Y along its b.", "The layer's other figures leave out spin–orbit coupling.", "The shortest contact between the crystal's layers is H–H.", "The layer was relaxed with about 14 Å of vacuum between its images, keeping its symmetry, and wasn't tested for distortions or unstable vibrations. Its cell is converged to about 0.3% by its stress, with any steps made between relaxations in fixed cells.", "The space group and the ground state are the bulk crystal's, as are the sizes of the errors in the later notes, though their warnings about the method hold for the layer too.", "The remaining notes are on the crystal's structure and ground state.", "The gap in r²SCAN+rVV10 is typically 20 to 30% too narrow, by our tests."], "caution": "Some of these results are doubtful; see the notes after them.", "values": {"exfoliation_energy_meV_per_Å2": 11.2, "exfoliation_energy_meV_per_atom": 23, "layer_band_gap_eV": 3.29, "layer_gap_is_direct": null, "layer_least_direct_gap_eV": 3.33, "layer_least_direct_gap_at": "Γ", "layer_band_gap_hse06_eV": 4.15, "layer_band_gap_with_spin_orbit_eV": 3.29, "layer_ionisation_energy_eV": 6.39, "layer_electron_affinity_eV": 3.1, "layer_magnetic_order": "none", "layer_thickness_between_outermost_nuclei_Å": 6.58, "layer_strain_when_freed_percent": {"least": -3.1, "greatest": -0.2}, "layer_spacing_in_the_crystal_Å": 6.84, "shortest_contact_between_layers_Å": 2.29}, "structure": {"free_layer": {"layer_group_in_its_standard_setting": "p2_1/b11", "cell": {"a": 10.866, "b": 10.786, "gamma": 90.0}, "columns": ["element", "x", "y", "height_Å"], "atoms": [["Hg", 0.1544, 0.9035, -0.523], ["Hg", 0.3456, 0.4035, -0.523], ["Hg", 0.6544, 0.5965, 0.523], ["Hg", 0.8456, 0.0965, 0.523], ["C", 0.0707, 0.4641, -2.718], ["C", 0.4293, 0.9641, -2.718], ["C", 0.1948, 0.1484, -2.103], ["C", 0.3052, 0.6484, -2.103], ["C", 0.0364, 0.4836, -1.291], ["C", 0.4636, 0.9836, -1.291], ["C", 0.7167, 0.3023, -1.21], ["C", 0.7833, 0.8023, -1.21], ["C", 0.5812, 0.0237, -0.946], ["C", 0.9188, 0.5237, -0.946], ["C", 0.0812, 0.4763, 0.946], ["C", 0.4188, 0.9763, 0.946], ["C", 0.2167, 0.1977, 1.21], ["C", 0.2833, 0.6977, 1.21], ["C", 0.5364, 0.0164, 1.291], ["C", 0.9636, 0.5164, 1.291], ["C", 0.6948, 0.3516, 2.103], ["C", 0.8052, 0.8516, 2.103], ["C", 0.5707, 0.0359, 2.718], ["C", 0.9293, 0.5359, 2.718], ["N", 0.2292, 0.7244, -2.012], ["N", 0.2708, 0.2244, -2.012], ["N", 0.6295, 0.364, -1.055], ["N", 0.8705, 0.864, -1.055], ["N", 0.1172, 0.4603, -0.313], ["N", 0.3828, 0.9603, -0.313], ["N", 0.6172, 0.0397, 0.313], ["N", 0.8828, 0.5397, 0.313], ["N", 0.1295, 0.136, 1.055], ["N", 0.3705, 0.636, 1.055], ["N", 0.7292, 0.7756, 2.012], ["N", 0.7708, 0.2756, 2.012], ["H", 0.0579, 0.5494, -3.288], ["H", 0.4421, 0.0494, -3.288], ["H", 0.0117, 0.3928, -3.159], ["H", 0.4883, 0.8929, -3.159], ["H", 0.1657, 0.4341, -2.813], ["H", 0.3343, 0.9341, -2.813], ["H", 0.6488, 0.0429, -1.719], ["H", 0.8512, 0.5429, -1.719], ["H", 0.1488, 0.4571, 1.719], ["H", 0.3512, 0.9571, 1.719], ["H", 0.6657, 0.0659, 2.813], ["H", 0.8343, 0.5659, 2.813], ["H", 0.5117, 0.1072, 3.159], ["H", 0.9883, 0.6072, 3.159], ["H", 0.5579, 0.9506, 3.288], ["H", 0.9421, 0.4506, 3.288], ["S", 0.087, 0.0413, -2.295], ["S", 0.413, 0.5413, -2.295], ["S", 0.6581, 0.7183, -1.518], ["S", 0.8419, 0.2183, -1.518], ["S", 0.1581, 0.7817, 1.518], ["S", 0.3419, 0.2817, 1.518], ["S", 0.587, 0.4587, 2.295], ["S", 0.913, 0.9587, 2.295]], "relaxed_in": "r²SCAN+rVV10"}, "bulk_crystal": {"cell": {"a": 15.035, "b": 10.894, "c": 11.133, "beta": 114.55}, "sites": [["Hg", "8f", 0.2395, 0.0893, 0.1021], ["C", "8f", 0.0598, 0.1637, 0.4542], ["C", "8f", 0.1259, 0.4676, 0.1249], ["C", "8f", 0.1342, 0.0519, 0.7999], ["C", "8f", 0.1596, 0.2077, 0.4801], ["C", "8f", 0.1745, 0.3234, 0.4384], ["N", "8f", 0.1356, 0.3835, 0.0664], ["N", "8f", 0.143, 0.0245, 0.2322], ["N", "8f", 0.2374, 0.1353, 0.5425], ["H", "8f", 0.0104, 0.2403, 0.4433], ["H", "8f", 0.0296, 0.1107, 0.3628], ["H", "8f", 0.0608, 0.1041, 0.5333], ["H", "8f", 0.113, 0.3845, 0.3883], ["S", "8f", 0.1069, 0.4117, 0.7026], ["S", "8f", 0.116, 0.1602, 0.8919]], "relaxed_in": "r²SCAN+rVV10", "starting_structure": "a measured one from the Crystallography Open Database"}}, "ground_state": {"method": "r²SCAN+rVV10", "program": "dft", "energy_above_hull_meV_per_atom": 285, "magnetic_order": "none"}, "notes_on_the_results": {"notes": ["The layer changes its shape when it's freed, with atoms moving by up to 1.0 Å.", "The layer's gap comes out indirect, with its valence top at a point 0.8 of the way from Γ to X and its conduction bottom at Γ, but by under 0.1 eV, too little for the method to settle.", "In HSE06, by the DFT code, at the same positions and without spin–orbit coupling, the layer's gap is 4.15 eV, direct or nearly so. The crystal's gap in HSE06 is 3.90 eV.", "In the DFT code's r²SCAN+rVV10, the layer's gap is 3.29 eV with spin–orbit coupling and 3.29 eV without."]}, "run_times": {"this_property": ["r²SCAN+rVV10 single point, 14 runs (60 atoms): from 15 s (24 k-points) to 30 s (6 k-points, cell with vacuum) on 16 vCPUs (AMD EPYC), summing to 4.8 min.", "r²SCAN+rVV10 relaxation in a fixed cell, 9 runs (60 atoms): from 27 s (6 k-points, cell with vacuum, 4 steps) to 89 s (6 k-points, cell with vacuum, 15 steps) on 16 vCPUs (AMD EPYC), summing to 9.8 min.", "r²SCAN+rVV10 single point with band energies, 4 runs (60 atoms, 9 k-points, cell with vacuum): from 60 s to 82 s (both of those: bands at 25 k-points) on 16 vCPUs (AMD EPYC), summing to 4.5 min.", "HSE06 single point with band energies (60 atoms, 4 k-points, bands at 2 k-points, cell with vacuum): 1.8 min on 32 vCPUs (AMD EPYC).", "HSE06 single point (60 atoms, 9 k-points): 21 s on 32 vCPUs (AMD EPYC).", "r²SCAN+rVV10+SOC single point with band energies (60 atoms, 4 k-points, bands at 13 k-points, cell with vacuum): 1.7 min on 16 vCPUs (AMD EPYC).", "Together these used 6.7 vCPU-hours."]}}